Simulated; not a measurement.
{"formula": "GeO", "space_group": "P2_12_12_1", "property": "relaxed structure and formation energy", "method": {"name": "r²SCAN", "program": "dft", "known_error": "On oxides and halides in our tests, it missed measured formation enthalpies by 0.07 eV per atom and volumes by 1% on average. Its competing phases and elements may have used one too. Put on one zero, their energies agreed within 0.13 meV per atom in nine of ten, but about one magnetic run in fifty ended in another state."}, "notes": ["A learned potential took the relaxation's first steps, and DFT finished it. No distortion of lower symmetry was looked for, except any that an order of spins or orbitals brings, so the crystal may be unstable against one.", "The hull is built from a list of measured and predicted phases of these elements, in the same method. Most of those were relaxed by a learned potential and then loosely by DFT, which in a few left the potential's cell as it was.", "A label such as Ge1 counts that element's sites, in the structure's order.", "The formation energy is relative to diamond Ge and O₂ molecules.", "The gap in r²SCAN is typically 20 to 30% too narrow, by our tests."], "values": {"formation_energy_eV_per_atom": -1.173, "energy_above_hull_meV_per_atom": 190, "cohesive_energy_eV_per_atom": 4.53, "band_gap_eV": 1.2, "gap_is_direct": false, "least_direct_gap_eV": 1.24, "density_g_per_cm3": 4.77, "volume_Å3_per_atom": 15.42, "magnetic_order": "none", "dimensions_of_bonding": 3, "is_polar": false, "nearest_neighbours_Å": {"Ge–O": 1.89}, "neighbours": {"Ge1": "3 O (1 at 1.90, 1 at 1.95 and 1 at 1.96 Å) [distorted GeO₃ trigonal pyramid]", "Ge2": "3 O (1 at 1.89, 1 at 1.96 and 1 at 1.97 Å) [distorted GeO₃ trigonal pyramid]", "O1": "3 Ge (1 at 1.89, 1 at 1.95 and 1 at 1.97 Å)", "O2": "3 Ge (1 at 1.90 and 2 at 1.96 Å)"}, "shortest_distances_of_other_pairs_Å": {"Ge–Ge": 2.95}, "lowest_mixture_of_other_formulas": [{"formula": "GeO2", "space_group": "P4_2/mnm", "share_of_atoms": 0.75, "formation_energy_eV_per_atom": -1.818, "structure_is_from": "the Materials Project"}, {"formula": "Ge", "share_of_atoms": 0.25}], "energy_above_that_mixture_meV_per_atom": 190}, "measured": ["Measured on GeO (phase not stated): formation enthalpy -262 kJ/mol (298 K).", "Measured on GeO (phase not stated): formation enthalpy -261.9 kJ/mol (298 K).", "Measured on GeO (phase not stated): formation enthalpy -261.9 kJ/mol (298.15 K, brown form)."], "structure": {"cell": {"a": 4.622, "b": 5.033, "c": 10.605}, "sites": [["Ge", "4a", 0.1152, 0.0017, 0.4859], ["Ge", "4a", 0.2163, 0.7164, 0.7533], ["O", "4a", 0.013, 0.5307, 0.1889], ["O", "4a", 0.2127, 0.6589, 0.9364]], "relaxed_in": "r²SCAN", "before_relaxation": {"source": "a calculated one from the Alexandria database", "space_group": "P2_12_12_1", "cell": {"a": 4.756, "b": 5.131, "c": 10.889}, "sites": [["Ge", "4a", 0.0989, 0.0025, 0.4872], ["Ge", "4a", 0.2233, 0.7297, 0.7547], ["O", "4a", 0.02, 0.5239, 0.1876], ["O", "4a", 0.2237, 0.6633, 0.9359]]}}, "notes_on_the_results": {"notes": ["Through its 3 O, each Ge shares an edge with 1 Ge, and corners with 4 Ge (Ge–O–Ge 120 to 141°).", "Another structure of this formula, one built by analogy with a form of PbO, in space group Pca2_1, whose strongest bonds, judged by their lengths, form layers, lies 47 meV per atom below the crystal. That structure has a formation energy of −1.220 eV per atom and 16.8 Å³ per atom, and is listed with 8 atoms in its primitive cell. On its own mesh of k-points, that structure's gap is 2.3 eV in r²SCAN.", "No moments survive from a start with parallel spins.", "The band gap is indirect, from a point near k = (0, 0.07, 0) to Γ. At their nearest, the two edges' k-points lie 0.08 Å⁻¹ apart. The least direct gap lies at Γ. Here k is in the reciprocal axes of the conventional cell."]}, "run_times": {"relaxation_and_ground_state": ["The learned potential PET-MAD, first guess at the structure, which DFT may not use (16 atoms): 11 s on 4 vCPUs (AMD EPYC).", "r²SCAN single point (16 atoms, 48 k-points, spin-polarised): 17 s on 4 vCPUs (AMD EPYC 9R45).", "r²SCAN single point (16 atoms, 168 k-points): 6 s on 16 vCPUs (AMD EPYC).", "r²SCAN relaxation (16 atoms, 48 k-points, 10 steps): 25 s on 4 vCPUs (AMD EPYC 9R45).", "r²SCAN single point with band energies, 3 runs (16 atoms, 48 k-points): from 13 s (bands at 7 k-points) to 26 s (bands at 78 k-points) on 4 vCPUs, summing to 55 s.", "Together these used 8.8 vCPU-minutes."]}}